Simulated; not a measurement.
{"formula": "FeSeCl7", "space_group": "P1", "property": "magnetic ground state among collinear orders", "method": {"name": "r²SCAN+U+rVV10 (U = 2.5 eV on Fe)", "program": "dft", "known_error": "On oxides and halides with a U in our tests, it told rightly whether a magnet has a net moment or is an antiferromagnet in 158 of 184, missed measured ordered moments by 0.3 μB on average, and gave an order to 10 of 11 that really have none. Its competing phases and elements may have used any of our builds. Put on one zero, their energies agreed within 0.13 meV per atom in nine of ten, but about one magnetic run in fifty ended in another state."}, "notes": ["The moments are spins alone, and a site's is that within a sphere whose radius is about 0.4 of its atom's shortest bond.", "A label such as Fe1 counts that element's sites, in the structure's order.", "In our tests on five chlorides and bromides, the gap in r²SCAN with a U was up to 1.5 eV too narrow."], "caution": "Some of these results are doubtful; see the notes after them.", "structure": {"cell": {"a": 6.281, "b": 8.143, "c": 9.666, "alpha": 85.2, "beta": 77.48, "gamma": 82.95}, "sites": [["Fe", "1a", 0, 0, 0], ["Fe", "1a", 0.2652, 0.4294, 0.4361], ["Se", "1a", 0.4577, 0.3916, 0.9554], ["Se", "1a", 0.6829, 0.8264, 0.4289], ["Cl", "1a", 0.0482, 0.6444, 0.5339], ["Cl", "1a", 0.1801, 0.3632, 0.2381], ["Cl", "1a", 0.1723, 0.5025, 0.8758], ["Cl", "1a", 0.222, 0.2193, 0.5894], ["Cl", "1a", 0.3467, 0.0579, 0.9491], ["Cl", "1a", 0.4285, 0.9244, 0.3152], ["Cl", "1a", 0.4841, 0.8082, 0.6411], ["Cl", "1a", 0.5687, 0.6193, 0.0018], ["Cl", "1a", 0.6104, 0.4901, 0.3883], ["Cl", "1a", 0.6817, 0.3559, 0.7534], ["Cl", "1a", 0.7822, 0.2159, 0.0941], ["Cl", "1a", 0.817, 0.0538, 0.4492], ["Cl", "1a", 0.9125, 0.9182, 0.8147], ["Cl", "1a", 0.9881, 0.7884, 0.1631]], "relaxed_in": "r²SCAN+U+rVV10 (U = 2.5 eV on Fe)", "starting_structure": "a measured one from the Crystallography Open Database"}, "values": {"magnetic_order": "ferrimagnetic", "kind_of_order_is_decided_in_this_method": true, "net_moment_μB_per_formula_unit": 0.0, "site_moments_μB": {"Fe1": 3.86, "Fe2": -3.87, "Cl1": -0.13, "Cl2": -0.13, "Cl4": -0.18, "Cl5": 0.13, "Cl9": -0.13, "Cl11": 0.13, "Cl13": 0.18, "Cl14": 0.13}, "list_of_orders": [{"order": "the ground state's order (spins opposed in all of the Fe1–Fe2 pairs at 6.25 Å, none of the Fe1–Fe1 pairs at 6.28 Å, all of the Fe1–Fe2 pairs at 6.30 Å and all at 6.32 Å)", "energy_meV_per_magnetic_atom": -2.1}, {"order": "spins opposed in all of the Fe1–Fe2 pairs at 6.25 Å, all of the Fe1–Fe1 pairs at 6.28 Å, none of the Fe1–Fe2 pairs at 6.30 Å and none at 6.32 Å", "energy_meV_per_magnetic_atom": -1.9}, {"order": "spins opposed in none of the Fe1–Fe2 pairs at 6.25 Å, all of the Fe1–Fe1 pairs at 6.28 Å, all of the Fe1–Fe2 pairs at 6.30 Å and none at 6.32 Å", "energy_meV_per_magnetic_atom": -1.7}, {"order": "parallel spins", "energy_meV_per_magnetic_atom": 0}]}, "ground_state": {"method": "r²SCAN+U+rVV10", "program": "dft", "energy_above_hull_meV_per_atom": 19}, "notes_on_the_results": {"notes": ["By their coarse meshes of k-points, the list's energies can be several meV off.", "Its opposed Fe moments are equal, as in an antiferromagnet, and it counts as ferrimagnetic only because no symmetry relates their sites. Spins are opposed in all of the Fe1–Fe2 pairs at 6.25 Å and in none of the Fe1–Fe1 pairs at 6.28 Å.", "This is the lowest state found from 17 collinear starts. The list's distances and energies, per Fe, are from rougher runs with fewer k-points, on the structure relaxed from parallel spins. With the full k-points, and relaxed only where that promised a gain, this state lies 2.1 meV per Fe below parallel spins. Relaxing this order promised next to no gain, so its structure is the one to which the parallel start relaxed. The list leaves out further states, from −1.7 up."]}}